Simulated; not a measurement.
{"step": "cyclo[C(CH2)CHCHCHCH]* → cyclo[C(CH2)CCHCHCH]* + H*", "face": "Pt(111)", "about": "Part of a network of reactions for the thermal atomic layer deposition of Pt on itself. The slab was cut from the crystal at rev-vdW-DF2's lattice (a = 3.954 Å), and is 6.8 Å thick, with its lowest 50% of atoms held. In rev-vdW-DF2's tests of this slab with Cl, CO and an adatom, a finer k-mesh than the energies' moved an energy of adsorption by up to 0.02 eV (1.5%), a wider cell (where the site was the same) by 0.03 eV (1.7%), and more held layers by 0.04 eV (2.7%), where the percentages are of those energies' mean size.", "method": "Plane-wave PAW DFT in our DFT code. rev-vdW-DF2 made the structures and vibrations, from starts that learned potentials proposed, and r²SCAN+rVV10, optB88-vdW and RPBE are single points on those structures. optB88-vdW is close kin to rev-vdW-DF2, so their agreement shows little, and RPBE has no dispersion, so it binds large fragments too weakly. A star marks what is adsorbed. Each fragment is alone in its cell on a clean face, where a film that grows is crowded and rough. Energies are electronic, with no zero-point energy unless they say so. The slab is Pt76, with its lowest 38 atoms held, in a cell of 1.29 nm² by 22.5 Å, with a dipole correction. Its k-mesh is 2×2 shifted for structures and 3×3 shifted for energies, which are extrapolated from a Gaussian smearing of 0.2 eV. Each energy had a search for lower electronic states. rev-vdW-DF2's also tested for a magnet, and the other methods have spin only where it found one. Wavenumbers are with the slab held still, so by the reduced mass the stretch of a bond to one of its atoms is too low, by up to about half where that atom is much the lighter. Reactants and products are each at their lowest found, and apart, from runs that aren't among those timed here. Free molecules and solids were relaxed in rev-vdW-DF2 too, in cells and meshes of their own, and each method has one cutoff for them and the slab. Atoms count as bonded within 1.22 times the sum of their covalent radii plus 0.1 Å, and hollows of different stacking aren't told apart.", "search": "The learned potential PET-MAD began 18 scans and 40 guesses with the bonds half made, and refined the lowest, which it also tried at 24 other places. Another learned potential climbed from 32 copies of the lowest tops. DFT tried 3 of the lowest paths, and a lower one may exist. Moves between sites and conformers are taken to be faster than the step. One calculator jumped between all these structures, which is the likely cause of any warning on its trajectory's energy.", "known_errors": ["Against 15 barriers of small molecules on Ru, Rh, Ir and NiAl, derived from measurements (three are those of functionals that match molecular beams, one of them RPBE), the mean absolute error was 0.41 eV (46% of the mean size) in rev-vdW-DF2, 0.50 (55%) in r²SCAN+rVV10, 0.35 (39%) in optB88-vdW and 0.16 (18%) in RPBE. On average rev-vdW-DF2 put the 7 from the gas 0.56 eV (77%) too low, the 5 splittings on the surface 0.29 eV (31%) too low and the 3 recombinations 0.28 eV (22%) too high. In rev-vdW-DF2, 29 differences between them of over 0.2 eV (0.87 on average) were 58% off, and 86% had the right sign. So rev-vdW-DF2 missed our pass mark (0.2 eV and 25%, with differences under 50% off and 85% right in sign). RPBE met it. Trends between faces are barely tested. No measured case had a halogen, a precursor or a large ligand, or was on Mo or a silicide.", "A random 162 steps were searched again on PET-MAD alone, about three times as hard and from another seed. In rev-vdW-DF2 its top was over 0.1 eV lower (about 14% of a typical barrier) in 24, and that much higher in 11. Only 10 of the lower ones were converged saddles that lead to the products, and those were at most 0.5 eV lower.", "As a test of the program alone, VASP made r²SCAN+rVV10 single points on the same structures for 1099 steps of smaller fragments without spin. Its barriers differed from our DFT code's by a mean 0.004 eV (0.6% of their mean size), and by at most 0.03."], "outcome": "The top is a saddle that was converged on DFT's forces, with a negative curvature along its mode. DFT relaxations from its two sides gave the structures before and after it. Those could stop at 0.05 eV/Å, so either may be a shelf and no true minimum.", "top_above_the_reactants_eV": {"rev-vdW-DF2": 1.46, "r²SCAN+rVV10": 1.42, "optB88-vdW": 1.58, "RPBE": 1.59, "range": "0.17 eV, 11% of their mean size (0.16 eV without RPBE)"}, "top_above_the_free_molecule_eV": {"rev-vdW-DF2": -1.89, "r²SCAN+rVV10": -2.54, "optB88-vdW": -1.57, "RPBE": 0.06, "range": "2.60 eV, 172% of their mean size (0.97 eV without RPBE)", "signs": "differ, but only by RPBE's"}, "reaction_energy_eV": {"rev-vdW-DF2": 0.83, "r²SCAN+rVV10": 0.72, "optB88-vdW": 0.95, "RPBE": 0.94, "range": "0.23 eV, 27% of their mean size (0.23 eV without RPBE)", "signs": "agree"}, "rates": {"about": "By transition-state theory, at kT/h over the highest in free energy of the top and the two sides, with no tunnelling, diffusion or count of equivalent paths. Where two fragments meet, a constant is per site, and is to be multiplied by both coverages. The adsorbate's atoms vibrate harmonically on a rigid slab, with imaginary modes and those under 50 cm⁻¹ raised to that, which understates the entropy of what is loosely bound.", "°C": [200, 300, 400], "forward": {"rev-vdW-DF2_zero_point_change_to_the_top_eV": -0.17, "rev-vdW-DF2_prefactor_over_the_top_at_300_°C_per_s": "4.5e+12", "log10_rate_constant_per_s": {"rev-vdW-DF2": [-1.2, 1.3, 3.0], "r²SCAN+rVV10": [-0.8, 1.6, 3.3], "optB88-vdW": [-2.5, 0.2, 2.1], "RPBE": [-2.6, 0.1, 2.0], "range": [1.8, 1.5, 1.3], "range_without_RPBE": [1.7, 1.4, 1.2]}}, "backward": {"rev-vdW-DF2_zero_point_change_to_the_top_eV": 0.01, "rev-vdW-DF2_prefactor_over_the_top_at_300_°C_per_s": "1.1e+13", "log10_rate_constant_per_s": {"rev-vdW-DF2": [6.1, 7.4, 8.2], "r²SCAN+rVV10": [5.4, 6.8, 7.8], "optB88-vdW": [6.1, 7.3, 8.2], "RPBE": [5.9, 7.2, 8.1], "range": [0.7, 0.6, 0.4], "range_without_RPBE": [0.7, 0.6, 0.4]}}, "from_the_gas": {"about": "Of an ideal gas that is trapped at every collision, and then either leaves or takes this step, on 15 sites a nm².", "collisions_per_site_and_s_at_10_Pa": [9100.0, 8300.0, 7700.0], "log10_chance_per_collision": {"rev-vdW-DF2": [0.0, 0.0, 0.0], "r²SCAN+rVV10": [0.0, 0.0, 0.0], "optB88-vdW": [0.0, 0.0, 0.0], "RPBE": [-5.7, -5.7, -5.7], "range": [5.7, 5.7, 5.7], "range_without_RPBE": [0.0, 0.0, 0.0]}}}, "in_rev-vdW-DF2": {"apart": {"cyclo[C(CH2)CHCHCHCH]*": "C to 1 Pt (×5)", "cyclo[C(CH2)CCHCHCH]*": "C to 1 Pt (×5); C to 2 Pt", "H*": "H to 3 Pt"}, "along_the_path": {"before": {"eV_against_the_top_on_the_structures_mesh": -1.39, "parting_C11–H12_Å": 1.1, "bonded": "C to 1 Pt (×6)"}, "top": {"eV_against_the_top_on_the_structures_mesh": 0.0, "parting_C11–H12_Å": 1.69, "bonded": "C to 1 Pt (×5); C to 2 Pt; H to 1 Pt"}, "after": {"eV_against_the_top_on_the_structures_mesh": -0.42, "parting_C11–H12_Å": 2.91, "bonded": "C to 1 Pt (×5); C to 2 Pt; H to 2 Pt"}}, "at_the_top": {"bonds_to_the_slab_Å": {"C1–Pt(s)": [2.11], "C4–Pt(s)": [2.17], "C5–Pt(s)": [2.24], "C7–Pt(s)": [2.19], "C9–Pt(s)": [2.08], "C11–Pt(s)": [2.03, 2.46], "H12–Pt(s)": [1.62]}, "own_bonds_Å": {"C1–C4": 1.48, "C4–C5": 1.45, "C5–C7": 1.49, "C7–C9": 1.52, "C4–C11": 1.45, "C9–C11": 1.48}, "bader_charge_e": 0.05, "bader_charges_e": {"C1": -0.04, "C4": -0.05, "C5": -0.06, "C7": -0.04, "C9": -0.05, "C11": -0.13}, "work_function_eV": {"clean": 5.95, "with_it": 4.87}, "d_band_centre_of_the_bonded_atoms_when_clean_eV": -2.18, "largest_move_of_a_slab_atom_Å": 0.31, "wavenumbers_cm-1": "796i 158 181 225 312 339 400 419 435 503 579 623 638 724 748 827 856 882 903 919 958 1001 1023 1069 1151 1203 1247 1268 1354 1407 1953 2973 3018 3029 3043 3097", "structure_Å": "C1 0.00 0.00 2.14; H2 1.02 0.01 2.55; H3 -0.65 -0.70 2.68; C4 -0.59 1.35 2.02; C5 -0.03 2.68 2.16; H6 0.98 2.87 2.54; C7 -1.08 3.72 2.10; H8 -1.06 4.53 2.85; C9 -2.38 2.96 1.89; H10 -3.22 3.17 2.56; C11 -1.97 1.57 1.62; H12 -3.02 0.25 1.82; Pt(s) 0.00 -0.72 0.16; Pt(s) -0.18 2.08 0.02; Pt(s) -0.72 4.81 0.24; Pt(s) -3.03 3.31 -0.05; Pt(s) -2.76 0.32 0.22"}}, "notes": ["No barrier was sought between the gas and its adsorbed state."], "run_times": ["a search for a fragment's poses with the learned potential PET-MAD (88 atoms): 655 s on 16 vCPUs (AMD EPYC).", "a search for a step's saddles with the learned potential PET-MAD (88 atoms): 979 s on 16 vCPUs (AMD EPYC).", "rev-vdW-DF2 search for a saddle and its ends in our DFT code, with the learned potential PET-MAD choosing the steps, 2 runs (88 atoms): 1,116 to 1,267 s each on 16 vCPUs (AMD EPYC, Intel Xeon).", "rev-vdW-DF2 relaxation of a slab in our DFT code (76 atoms): 85 s on 16 vCPUs (Intel Xeon).", "rev-vdW-DF2 single point on a slab in our DFT code, with a search for lower electronic states, 3 runs (76 to 88 atoms): 46 to 623 s each on 16 vCPUs (AMD EPYC, Intel Xeon).", "r²SCAN+rVV10 single point on a slab in our DFT code, with a search for lower electronic states, 2 runs (76 to 88 atoms): 208 to 495 s each on 16 vCPUs (AMD EPYC, Intel Xeon).", "optB88-vdW single point on a slab in our DFT code, with a search for lower electronic states, 2 runs (76 to 88 atoms): 71 to 77 s each on 16 vCPUs (AMD EPYC).", "RPBE single point on a slab in our DFT code, with a search for lower electronic states, 2 runs (76 to 88 atoms): 74 to 78 s each on 16 vCPUs (AMD EPYC, Intel Xeon).", "searches for saddles and their ends with a learned potential, and not DFT (88 atoms): 16 s on one shared H100.", "rev-vdW-DF2 force constants of an adsorbate by finite differences in our DFT code, 2 runs (88 atoms): 816 to 943 s each on 16 vCPUs (AMD EPYC)."]}